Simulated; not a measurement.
{"formula": "Rh2VSn", "space_group": "I4/mmm", "property": "an error bar on a formation energy", "method": {"name": "BEEF-vdW's ensemble, starting from the crystal as relaxed in r²SCAN", "program": "VASP 6.6.1", "settings": {"compare": "elements"}, "run_in": "BEEF-vdW", "as_run": ["Energies in BEEF-vdW, by VASP. Each spread is one standard deviation over its ensemble of functionals, with the structures and densities held.", "The crystal was relaxed again in BEEF-vdW, from its ground state's magnetic order, and its volume grew by 2.8%."], "by_quantity": ["formation energy: BEEF-vdW, with its ensemble's spread"], "in_general": "The crystal, its elements and competing phases are relaxed in BEEF-vdW, which has an ensemble of variants (Wellendorff et al., 2012). All variants are GGAs with the same dispersion, so their spread misses shared errors. Of our 124 nonmagnetic compounds, 65% had a measured enthalpy within one spread. BEEF-vdW's formation enthalpies averaged 0.18 eV per atom too shallow for insulators, 0.12 for carbides, nitrides and borides, and about right for intermetallics. VASP gives the energies, their parts, forces and stresses, and ASE makes the ensemble's members from the parts. Our own scripts step the structures to their minima, take differences between phases, and work out the members' spread and shares."}, "notes": ["Energies in BEEF-vdW, by VASP. Each spread is one standard deviation over its ensemble of functionals, with the structures and densities held.", "It wasn't set against any competing phase.", "All the ensemble's functionals are GGAs, so its spread leaves out what a U or exact exchange would do to d or f electrons with moments. Our 124 test compounds had no moments."], "structure": {"cell": {"a": 4.121, "c": 7.176}, "sites": [["Rh", "4d", 0, 0.5, 0.25], ["V", "2a", 0, 0, 0], ["Sn", "2b", 0, 0, 0.5]], "relaxed_in": "r²SCAN", "starting_structure": "a measured one from the Crystallography Open Database"}, "values": {"formation_energy_in_BEEF-vdW_in_eV_per_atom": -0.404, "spread_of_the_formation_energy_over_BEEF-vdW's_ensemble_in_eV_per_atom": 0.117}, "notes_on_the_results": {"notes": ["The crystal was relaxed again in BEEF-vdW, from its ground state's magnetic order, and its volume grew by 2.8%.", "Formation energy: −0.404 eV per atom, with a spread of 0.117, from fcc Rh (space group Fm-3m), bcc V (space group Im-3m) and grey Sn (space group Fd-3m)."], "on_the_method": {"uncertainty_of_the_calculation": {"formation energy": "0.12 eV per atom"}}}, "run_times": {"this_calculation": ["VASP, BEEF-vdW single point, 2 runs (16 atoms, spin-polarised): 1.9 min (32 k-points, light settings) and 5.4 min (200 k-points) on 32 vCPUs (Intel Xeon).", "The learned potential PET-OMat, finite-difference Hessian to precondition DFT's relaxation (16 atoms): 12 s on 4 vCPUs (AMD EPYC).", "VASP, BEEF-vdW relaxation (16 atoms, 75 k-points, spin-polarised, 5 steps): 13 min on 32 vCPUs (Intel Xeon).", "VASP, BEEF-vdW single point with its error ensemble (16 atoms, 200 k-points, spin-polarised): 9.4 min on 32 vCPUs (AMD EPYC).", "VASP, BEEF-vdW single point with its error ensemble, 3 runs: from 22 s (1 atom, 20×20×20 k-mesh) to 30 s (2 atoms, 11×11×11 k-mesh) on 16 vCPUs (AMD EPYC), summing to 80 s.", "Together these used 16 vCPU-hours."]}}